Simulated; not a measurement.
{"formula": "FeAl2B2", "space_group": "P4/mbm", "property": "phonon-limited electrical resistivity", "method": {"name": "An attempt at harmonic phonons and their coupling to each spin's electrons by linear response in PBEsol, without spin–orbit coupling", "program": "dft", "known_error": "It leaves out magnons and disorder of the spins, and in our tests it gave 0.24 to 0.79 times the measured resistivities of seven magnets that are ordered at 300 K, and Fe's current a polarisation of 21%, against 77% measured in a film (arXiv:2412.20531)."}, "notes": ["It's in PBEsol since we don't run r²SCAN's linear response on magnets.", "The remaining notes are on the crystal's structure and ground state.", "r²SCAN puts the magnetic metals Cr, Fe and Co too low in energy beside many of their compounds, so one that has been made can seem unstable, most of all where that element is among its competing phases.", "r²SCAN can give a metal moments that are too large, or that the real one lacks, and can choose the wrong order."], "caution": "The crystal's structure or ground state is in some doubt; see the notes after the results.", "values": {"resistivity_300K_microohm_cm": null}, "structure": {"cell": {"a": 5.497, "c": 3.153}, "sites": [["Fe", "2a", 0, 0, 0], ["Al", "4h", 0.1855, 0.6855, 0.5], ["B", "4g", 0.3906, 0.8906, 0]], "relaxed_in": "r²SCAN", "starting_structure": "a calculated one from the Alexandria database"}, "ground_state": {"method": "r²SCAN", "program": "dft", "energy_above_hull_meV_per_atom": 68, "magnetic_order": "antiferromagnetic", "kind_of_order_is_decided_in_this_method": false}, "notes_on_the_results": {"notes": ["No value is given. PBEsol loses its moments, so the response would be of another state than the ground state's. Either state may be the real one.", "The remaining notes are on the crystal's structure and ground state.", "The magnetic order is undecided, since the lowest states are too close to rank with confidence."]}, "run_times": {"this_property": ["PBEsol single point, 3 runs (10 atoms): from 8 s (90 k-points, spin-polarised) to 42 s (980 k-points, spin-polarised) on 4 vCPUs (AMD EPYC), summing to 59 s.", "PBEsol relaxation (10 atoms, 384 k-points, spin-polarised, 6 steps): 10 s on 16 vCPUs (AMD EPYC).", "Together these used 6.6 vCPU-minutes."]}}